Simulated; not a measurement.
{"reaction": "AlCl3 + H2O → AlCl2(OH) + HCl", "what": "Exchange of Cl in aluminium trichloride with H2O, in the gas", "ligands": {"OH": "hydroxo"}, "about": "Each species is calculated as one uncharged molecule in vacuum, in its lowest form found, whatever its form in a real solid, liquid or vapour. Molecules are chosen to fill series, and some have never been made.", "series": ["Exchange of Cl in MCl3 with H2O, in the gas", "Exchange of X in AlX3 with H2O, in the gas", "Exchange of Cl in AlClZ2 with H2O, in the gas", "Exchange of Cl in AlCl3 with a co-reactant, in the gas"], "method": {"program": "The DFT code, in Gaussian basis sets, with all electrons and scalar relativity (X2C).", "structures": "Shapes, conformers and spins were searched with the learned potential OrbMol-v2. The lowest few of each spin were then relaxed in PBE0-D3(BJ), which also gave the harmonic vibrations. That used x2c-TZVPPall on C and H, and the energies' basis on other atoms.", "energies": "Single points on those structures, each with a search for lower electronic states, in x2c-TZVPPall (quadruple zeta from K on) with added diffuse functions, and with no counterpoise correction. Open shells are unrestricted, and so is a singlet where that lowers it. Each species has the spin that is lowest in ωB97M-V, which is the main method. ωB97M(2) is a double hybrid.", "CCSD(T)": "On restricted Hartree–Fock orbitals, in x2c-TZVPPall, plus MP2's change on going to x2c-QZVPPall with added diffuse functions. Hf to Hg instead have cc-pwCVTZ-PP and cc-pwCVQZ-PP, with core potentials. The valence is correlated, with any shells just under it, and the rest is frozen. It isn't extrapolated to a complete basis.", "thermal_terms": "An ideal gas at 1 bar, of rigid rotors with PBE0-D3(BJ)'s unscaled harmonic vibrations. The entropy of modes under about 100 cm⁻¹ is damped by Grimme's formula. Only one conformer counts, so entropies and free energies of floppy molecules are rough. All the methods share these terms, and the spin–orbit shift.", "charges_and_bond_orders": "Intrinsic charges and spin populations come from the DFT code's own form of intrinsic atomic orbitals, and bond orders are Wiberg–Mayer indices in similar orbitals.", "spin_orbit_coupling": "Only degenerate radicals' first-order lowering is counted, from their PBE0 orbitals, or for a free atom from the DFT code's built-in PBE atom."}, "check_against_measurements": "This reaction counts as unchecked, as the check had too few cases like it. On 30 measured exchange enthalpies (nearly all the mean, per ligand, of replacing all of a centre's halides, methyls or hydrides with HF or water), ωB97M-V is off by a mean of 5 kJ/mol (11%), and passes the marks that were set beforehand.", "check_of_the_search": "Of 139 random reactions that were searched again, with 2.5 times the effort and other random starts, 0 of 263 species and 2 of 32 saddles came out over 4 kJ/mol lower. The largest fall in a barrier was 41 kJ/mol (13%). The reaction enthalpies moved by a mean of 0.1 kJ/mol (0.04%). That leaves out 1 whose repeat hadn't ended.", "products_less_reactants": {"enthalpy_at_298_K_kJ_per_mol": {"ωB97M-V": 15.1, "PBE0-D3(BJ)": 20.0, "r²SCAN-D4": 14.9, "ωB97M(2)": 14.5, "CCSD(T)": 14.1}, "agreement": "The 5 values agree on its sign. They span 6 kJ/mol, or 39% of ωB97M-V's.", "its_parts_kJ_per_mol": {"ωB97M-V electronic energy": 22.4, "spin–orbit shift": 0.0, "PBE0-D3(BJ) zero-point energy": -6.6, "heating to 298 K": -0.7}, "PBE0-D3(BJ)_entropy_at_298_K_J_per_mol_K": 8, "ωB97M-V_Gibbs_energy_at_1_bar_kJ_per_mol": {"298 K": 13, "500 K": 11, "700 K": 8}, "D3(BJ)_dispersion's_part_of_PBE0's_value_kJ_per_mol": 1.6}, "barrier": {"path": "One step, in the reactant's spin, in which one molecule of the co-reactant binds to the centre, and passes a hydrogen to the leaving ligand's donor atom. No other mechanism was searched, and one may be faster. Any complex of the two reactants isn't calculated here. Where a Lewis acid meets a base such as NH3 or H2O, the barrier from their complex can be higher by 100 kJ/mol or more.", "search": "It's the lowest found in 16 tries with the learned potential OrbMol-v2, refined in ωB97M-V. It was followed downhill to both sides in ωB97M-V too.", "check_against_measurements": "This kind of step is unchecked, as the check had no such case. A check on 9 measured activation energies (of β-hydride elimination from alkyls of B, Al and Ga, and of the decay of SiH4, Si2H6 and GeH4) missed its marks, as only 5 gave a saddle in PBE0. With ωB97M-V added for such saddles, 9 of the same cases give one, and ωB97M-V is off by a mean of 10 kJ/mol (6.3%), and most on Si2H6, whose saddle lies under its products. Its changes between like molecules are 83% off, and too few are clear for a verdict.", "notes": ["PBE0-D3(BJ) gave no saddle here that could be followed down to both sides, so for this barrier the structures and vibrations of the saddle and the reactants are ωB97M-V's.", "The saddle lies below the separate reactants, which first bind to each other.", "In enthalpy the saddle lies below the separate products, so parting those takes more than this barrier."], "from_the_separate_reactants_to_the_saddle_without_tunnelling": {"enthalpy_at_298_K_kJ_per_mol": {"ωB97M-V": -19.0, "PBE0-D3(BJ)": -23.1, "r²SCAN-D4": -30.2, "ωB97M(2)": -16.2, "CCSD(T)": -15.5}, "agreement": "The 5 values agree on its sign. They span 15 kJ/mol, or 78% of ωB97M-V's.", "its_parts_kJ_per_mol": {"ωB97M-V electronic energy": -9.9, "spin–orbit shift": 0.0, "ωB97M-V zero-point energy": -4.2, "heating to 298 K": -4.8}, "ωB97M-V_entropy_at_298_K_J_per_mol_K": -133, "ωB97M-V_Gibbs_energy_at_1_bar_kJ_per_mol": {"298 K": 21, "500 K": 48, "700 K": 75}, "D3(BJ)_dispersion's_part_of_PBE0's_value_kJ_per_mol": -6.7}, "saddle_in_ωB97M-V_with_PBE0's_charges_and_orders": {"imaginary_wavenumber_cm⁻¹": 384, "breaking": [{"bond": "O–H", "length_Å": 1.55, "order": 0.19}, {"bond": "Al–Cl", "length_Å": 2.433, "order": 0.39}], "forming": [{"bond": "Cl–H", "length_Å": 1.381, "order": 0.69}, {"bond": "Al–O", "length_Å": 1.753, "order": 0.59}], "moving_hydrogen's_intrinsic_charge_e": 0.29, "centre's_intrinsic_charge_e": 1.11, "atoms_Å": "Al 0.000 0.000 0.000; Cl 0.691 0.823 -1.785; Cl 1.941 -0.914 1.147; Cl -1.496 -1.460 -0.054; O 0.045 1.006 1.435; H 1.242 0.087 1.792; H -0.711 1.176 1.997"}}, "rates": {"method": "Transition-state theory for this one path, with no tunnelling or recrossing, for a free precursor molecule in 100 Pa of the co-reactant. It's capped where the step or its reverse would outrun the collisions of hard spheres 5 Å across. Where the two bind by over about 90 kJ/mol, most of the precursor can be held as their complex, and reacts more slowly than this. It's the forward rate alone, in the high-pressure limit, so a small molecule at a reactor's pressure can be far slower, and a surface far faster. The rates aren't checked against measurements, and an error of 10 kJ/mol changes one 8-fold at 300 °C. The methods share their entropies, whose error can be tenfold too, and isn't in the spread.", "200 °C": {"log10_of_the_rate_per_s": {"ωB97M-V": 5.1, "PBE0-D3(BJ)": 5.1, "r²SCAN-D4": 5.7, "ωB97M(2)": 4.8, "CCSD(T)": 4.7}, "spread_across_methods_in_powers_of_ten": 1.0, "in_ωB97M-V": {"set_by": "the saddle", "ΔH_kJ_per_mol": -18, "log10_of_the_prefactor_of_exp(−ΔH/RT)_per_s": 3.0}}, "300 °C": {"log10_of_the_rate_per_s": {"ωB97M-V": 4.8, "PBE0-D3(BJ)": 5.2, "r²SCAN-D4": 5.8, "ωB97M(2)": 4.5, "CCSD(T)": 4.5}, "spread_across_methods_in_powers_of_ten": 1.3, "in_ωB97M-V": {"set_by": "the saddle", "ΔH_kJ_per_mol": -18, "log10_of_the_prefactor_of_exp(−ΔH/RT)_per_s": 3.2}}, "400 °C": {"log10_of_the_rate_per_s": {"ωB97M-V": 4.6, "PBE0-D3(BJ)": 4.9, "r²SCAN-D4": 5.5, "ωB97M(2)": 4.4, "CCSD(T)": 4.3}, "spread_across_methods_in_powers_of_ten": 1.1, "in_ωB97M-V": {"set_by": "the saddle", "ΔH_kJ_per_mol": -17, "log10_of_the_prefactor_of_exp(−ΔH/RT)_per_s": 3.3}}}, "species": [{"species": "AlCl3", "name": "aluminium trichloride", "formula": "AlCl3", "spin": "singlet", "starts_relaxed": {"by the learned potential": 16, "by DFT, until clearly higher": 3}, "in_PBE0-D3(BJ)": {"bonds_to_the_centre": [{"ligand": "Cl", "count": 3, "distances_Å": {"Al–Cl": 2.068}, "bond_order": 0.96, "relaxed_force_constant_N_per_m": 283, "ligand's_intrinsic_charge_e": -0.35}], "angles_degrees": {"Cl–Al–Cl": [120]}, "centre's_charge_e": {"intrinsic": 1.05, "Bader": 2.4}, "dipole_moment_D": 0.0, "highest_filled_level_eV": -9.4, "orbital_gap_eV": 7.9, "zero_point_energy_kJ_per_mol": 12.7, "entropy_at_298_K_J_per_mol_K": 313, "strongest_harmonic_infrared_bands_[cm⁻¹,km/mol]": [[143, 14], [202, 31], [624, 345]], "atoms_Å": "Al 0.000 0.000 0.000; Cl 0.428 1.221 -1.613; Cl 1.444 -0.356 1.436; Cl -1.870 -0.864 0.178"}}, {"species": "H2O", "name": "water", "formula": "H2O", "smiles": "O", "spin": "singlet"}, {"species": "AlCl2(OH)", "name": "dichloro(hydroxo)aluminium", "formula": "HAlCl2O", "spin": "singlet", "starts_relaxed": {"by the learned potential": 24, "by DFT, until clearly higher": 3}, "in_PBE0-D3(BJ)": {"bonds_to_the_centre": [{"ligand": "Cl", "count": 2, "distances_Å": {"Al–Cl": 2.069}, "bond_order": 0.96, "relaxed_force_constant_N_per_m": 283, "ligand's_intrinsic_charge_e": -0.36}, {"ligand": "OH", "count": 1, "distances_Å": {"Al–O": 1.676}, "bond_order": 0.81, "relaxed_force_constant_N_per_m": 431, "ligand's_intrinsic_charge_e": -0.49}], "angles_degrees": {"Cl–Al–Cl": [120], "Cl–Al–O": [118, 122]}, "centre's_charge_e": {"intrinsic": 1.22, "Bader": 2.45}, "dipole_moment_D": 1.59, "highest_filled_level_eV": -9.34, "orbital_gap_eV": 8.05, "zero_point_energy_kJ_per_mol": 44.8, "entropy_at_298_K_J_per_mol_K": 323, "strongest_harmonic_infrared_bands_[cm⁻¹,km/mol]": [[354, 110], [587, 106], [666, 291], [906, 110], [3973, 109]], "atoms_Å": "Al 0.000 0.000 0.000; Cl -0.350 0.866 -1.847; Cl 1.867 -0.804 0.431; O -1.251 -0.030 1.116; H -1.171 -0.408 1.988"}}, {"species": "HCl", "name": "hydrogen chloride", "formula": "HCl", "smiles": "Cl", "spin": "singlet"}], "run_times": ["search over shapes, conformers and spins, with the learned potential OrbMol-v2, 4 runs (2 to 5 atoms): 9 to 26 s each on 4 vCPUs (AMD EPYC).", "PBE0-D3(BJ) relaxations and vibrations, in the DFT code, 4 runs (2 to 5 atoms): 4 to 56 s each on 4 vCPUs (AMD EPYC).", "single points in four functionals, with PBE0's charges and bond orders, in the DFT code, 7 runs (2 to 7 atoms): 8 to 35 s each on 4 vCPUs (AMD EPYC).", "CCSD(T) in a triple-zeta basis, and MP2 in a quadruple-zeta one, in the DFT code, 4 runs (4 to 7 atoms): 6 to 16 s each on 8 vCPUs (AMD EPYC).", "CCSD(T) in a triple-zeta basis, and MP2 in a quadruple-zeta one, in the DFT code, 3 runs (2 to 3 atoms): 3 to 4 s each on 4 vCPUs (AMD EPYC).", "search for the saddle point, with the learned potential OrbMol-v2 (7 atoms): 110 s on 4 vCPUs (AMD EPYC).", "PBE0-D3(BJ) saddle search and vibrations, in the DFT code (7 atoms): 235 s on 4 vCPUs (AMD EPYC).", "ωB97M-V saddle search, relaxations and vibrations, in the DFT code (7 atoms): 201 s on 8 vCPUs (AMD EPYC)."]}